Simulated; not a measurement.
{"series": "A free film of a compound in the phase monoclinic (P2₁/c) with (-111) faces, 6 layers of cations thick, in a 2×1 cell, at its crystal's own lattice, bare, doped with 1 × (1 Si for the host's cation) in the cell", "what_changes": "the compound", "about": "These values are gathered from the members' own records, and the series may have further members that aren't given here. A pair of members is compared in the methods that have both. The methods disagree on it if two put it in opposite orders, each by more than any stated margin, and it's otherwise too close to tell if one is within that margin. Signs are counted likewise. A percentage is null where the mean size is within the margin. Agreement between methods doesn't show that they're right.", "quantities": [{"quantity": "the segregation energy from the middle to the top layer, in eV for each atom of the first-named dopant", "methods_and_checks": ["Single points, in VASP unless another code is named, on r²SCAN+rVV10 structures that the learned potential PET-MAD searched, at 0 K with static nuclei. One-shot HSE06 is HSE06's energy and levels on r²SCAN+rVV10's orbitals, without self-consistency. Each member is in the lowest form that was found to keep its phase and its dopants' depth, and their sites in those needn't be alike. r²SCAN+rVV10's segregation energies, against 4 estimated from annealed surfaces (Y in ZrO2 and Al2O3, Ca in MgO and Mg in Al2O3): 143% off on average (our mark is 50%), and 3 are too large in size; 4 of 4 have the right sign. This missed our marks. Their trends across dopants, and the solution energies, are unchecked. A search with twice the effort, from another seed, found a lower form, by over 0.05 eV a cell, in 3 of 35 of the dopants' depths that keep their phase. The largest gain was 1.05 eV a cell, or 70% of their mean solution energy."], "members": [{"member": "HfO2", "r²SCAN+rVV10": -1.294, "r²SCAN": -1.262, "PBEsol": -1.185, "LDA": -1.234, "one-shot HSE06": -1.345}, {"member": "ZrO2", "r²SCAN+rVV10": -1.342, "r²SCAN": -1.305, "PBEsol": -1.306, "LDA": -1.364, "one-shot HSE06": -1.428}, {"member": "Hf0.5Zr0.5O2", "r²SCAN+rVV10": -1.315, "r²SCAN": -1.261, "PBEsol": -1.232, "LDA": -1.296, "one-shot HSE06": -1.339}], "agreement": {"margin": 0.03, "all methods": {"on_each_member's_sign": {"agree": 3, "disagree": 0}, "on_each_pair's_order": {"agree": 1, "disagree": 0, "too_close_to_tell": 2}}, "r²SCAN against r²SCAN+rVV10": {"on_each_member's_sign": {"agree": 3, "disagree": 0}, "on_each_pair's_order": {"agree": 1, "disagree": 0, "too_close_to_tell": 2}, "mean_difference": 0.041, "mean_absolute_difference_as_percent_of_the_mean_size": 3.1, "mean_absolute_difference_in_changes_between_members_as_percent_of_their_mean_size": 45.8}, "PBEsol against r²SCAN+rVV10": {"on_each_member's_sign": {"agree": 3, "disagree": 0}, "on_each_pair's_order": {"agree": 1, "disagree": 0, "too_close_to_tell": 2}, "mean_difference": 0.076, "mean_absolute_difference_as_percent_of_the_mean_size": 5.8, "mean_absolute_difference_in_changes_between_members_as_percent_of_their_mean_size": 152.1}, "LDA against r²SCAN+rVV10": {"on_each_member's_sign": {"agree": 3, "disagree": 0}, "on_each_pair's_order": {"agree": 1, "disagree": 0, "too_close_to_tell": 2}, "mean_difference": 0.019, "mean_absolute_difference_as_percent_of_the_mean_size": 2.6, "mean_absolute_difference_in_changes_between_members_as_percent_of_their_mean_size": 170.8}, "one-shot HSE06 against r²SCAN+rVV10": {"on_each_member's_sign": {"agree": 3, "disagree": 0}, "on_each_pair's_order": {"agree": 1, "disagree": 0, "too_close_to_tell": 2}, "mean_difference": -0.0537, "mean_absolute_difference_as_percent_of_the_mean_size": 4.1, "mean_absolute_difference_in_changes_between_members_as_percent_of_their_mean_size": 129.2}}}, {"quantity": "the segregation energy from the middle to the second layer, in eV for each atom of the first-named dopant", "methods_and_checks": ["Single points, in VASP unless another code is named, on r²SCAN+rVV10 structures that the learned potential PET-MAD searched, at 0 K with static nuclei. One-shot HSE06 is HSE06's energy and levels on r²SCAN+rVV10's orbitals, without self-consistency. Each member is in the lowest form that was found to keep its phase and its dopants' depth, and their sites in those needn't be alike. r²SCAN+rVV10's segregation energies, against 4 estimated from annealed surfaces (Y in ZrO2 and Al2O3, Ca in MgO and Mg in Al2O3): 143% off on average (our mark is 50%), and 3 are too large in size; 4 of 4 have the right sign. This missed our marks. Their trends across dopants, and the solution energies, are unchecked. A search with twice the effort, from another seed, found a lower form, by over 0.05 eV a cell, in 3 of 35 of the dopants' depths that keep their phase. The largest gain was 1.05 eV a cell, or 70% of their mean solution energy."], "members": [{"member": "HfO2", "r²SCAN+rVV10": -0.155, "r²SCAN": -0.068, "PBEsol": -0.206, "LDA": -0.323, "one-shot HSE06": -0.022}, {"member": "ZrO2", "r²SCAN+rVV10": -0.127, "r²SCAN": -0.103, "PBEsol": -0.163, "LDA": -0.216, "one-shot HSE06": -0.146}, {"member": "Hf0.5Zr0.5O2", "r²SCAN+rVV10": -0.049, "r²SCAN": -0.017, "PBEsol": -0.021, "LDA": -0.05, "one-shot HSE06": 0.013}], "agreement": {"margin": 0.03, "all methods": {"on_each_member's_sign": {"agree": 1, "disagree": 0, "too_close_to_tell": 2}, "on_each_pair's_order": {"agree": 2, "disagree": 1}}, "r²SCAN against r²SCAN+rVV10": {"on_each_member's_sign": {"agree": 2, "disagree": 0, "too_close_to_tell": 1}, "on_each_pair's_order": {"agree": 2, "disagree": 0, "too_close_to_tell": 1}, "mean_difference": 0.0477, "mean_absolute_difference_as_percent_of_the_mean_size": 43.2, "mean_absolute_difference_in_changes_between_members_as_percent_of_their_mean_size": 59.4}, "PBEsol against r²SCAN+rVV10": {"on_each_member's_sign": {"agree": 2, "disagree": 0, "too_close_to_tell": 1}, "on_each_pair's_order": {"agree": 2, "disagree": 0, "too_close_to_tell": 1}, "mean_difference": -0.0197, "mean_absolute_difference_as_percent_of_the_mean_size": 34.7, "mean_absolute_difference_in_changes_between_members_as_percent_of_their_mean_size": 74.5}, "LDA against r²SCAN+rVV10": {"on_each_member's_sign": {"agree": 3, "disagree": 0}, "on_each_pair's_order": {"agree": 2, "disagree": 0, "too_close_to_tell": 1}, "mean_difference": -0.086, "mean_absolute_difference_as_percent_of_the_mean_size": 77.9, "mean_absolute_difference_in_changes_between_members_as_percent_of_their_mean_size": 157.5}, "one-shot HSE06 against r²SCAN+rVV10": {"on_each_member's_sign": {"agree": 1, "disagree": 0, "too_close_to_tell": 2}, "on_each_pair's_order": {"agree": 2, "disagree": 0, "too_close_to_tell": 1}, "mean_difference": 0.0587, "mean_absolute_difference_as_percent_of_the_mean_size": 64.7, "mean_absolute_difference_in_changes_between_members_as_percent_of_their_mean_size": 143.4}}}, {"quantity": "the segregation energy from the second to the top layer, in eV for each atom of the first-named dopant", "methods_and_checks": ["Single points, in VASP unless another code is named, on r²SCAN+rVV10 structures that the learned potential PET-MAD searched, at 0 K with static nuclei. One-shot HSE06 is HSE06's energy and levels on r²SCAN+rVV10's orbitals, without self-consistency. Each member is in the lowest form that was found to keep its phase and its dopants' depth, and their sites in those needn't be alike. r²SCAN+rVV10's segregation energies, against 4 estimated from annealed surfaces (Y in ZrO2 and Al2O3, Ca in MgO and Mg in Al2O3): 143% off on average (our mark is 50%), and 3 are too large in size; 4 of 4 have the right sign. This missed our marks. Their trends across dopants, and the solution energies, are unchecked. A search with twice the effort, from another seed, found a lower form, by over 0.05 eV a cell, in 3 of 35 of the dopants' depths that keep their phase. The largest gain was 1.05 eV a cell, or 70% of their mean solution energy."], "members": [{"member": "HfO2", "r²SCAN+rVV10": -1.139, "r²SCAN": -1.194, "PBEsol": -0.979, "LDA": -0.911, "one-shot HSE06": -1.323}, {"member": "ZrO2", "r²SCAN+rVV10": -1.215, "r²SCAN": -1.202, "PBEsol": -1.142, "LDA": -1.148, "one-shot HSE06": -1.282}, {"member": "Hf0.5Zr0.5O2", "r²SCAN+rVV10": -1.266, "r²SCAN": -1.244, "PBEsol": -1.211, "LDA": -1.246, "one-shot HSE06": -1.352}], "agreement": {"margin": 0.03, "all methods": {"on_each_member's_sign": {"agree": 3, "disagree": 0}, "on_each_pair's_order": {"agree": 1, "disagree": 1, "too_close_to_tell": 1}}, "r²SCAN against r²SCAN+rVV10": {"on_each_member's_sign": {"agree": 3, "disagree": 0}, "on_each_pair's_order": {"agree": 2, "disagree": 0, "too_close_to_tell": 1}, "mean_difference": -0.00667, "mean_absolute_difference_as_percent_of_the_mean_size": 2.5, "mean_absolute_difference_in_changes_between_members_as_percent_of_their_mean_size": 60.6}, "PBEsol against r²SCAN+rVV10": {"on_each_member's_sign": {"agree": 3, "disagree": 0}, "on_each_pair's_order": {"agree": 3, "disagree": 0}, "mean_difference": 0.096, "mean_absolute_difference_as_percent_of_the_mean_size": 8.0, "mean_absolute_difference_in_changes_between_members_as_percent_of_their_mean_size": 82.7}, "LDA against r²SCAN+rVV10": {"on_each_member's_sign": {"agree": 3, "disagree": 0}, "on_each_pair's_order": {"agree": 3, "disagree": 0}, "mean_difference": 0.105, "mean_absolute_difference_as_percent_of_the_mean_size": 8.7, "mean_absolute_difference_in_changes_between_members_as_percent_of_their_mean_size": 163.8}, "one-shot HSE06 against r²SCAN+rVV10": {"on_each_member's_sign": {"agree": 3, "disagree": 0}, "on_each_pair's_order": {"agree": 1, "disagree": 1, "too_close_to_tell": 1}, "mean_difference": -0.112, "mean_absolute_difference_as_percent_of_the_mean_size": 9.3, "mean_absolute_difference_in_changes_between_members_as_percent_of_their_mean_size": 92.1}}}, {"quantity": "the solution energy in the middle, against the dopants' and the host's own compounds, in eV for each atom of the first-named dopant", "methods_and_checks": ["Single points, in VASP unless another code is named, on r²SCAN+rVV10 structures that the learned potential PET-MAD searched, at 0 K with static nuclei. One-shot HSE06 is HSE06's energy and levels on r²SCAN+rVV10's orbitals, without self-consistency. Each member is in the lowest form that was found to keep its phase and its dopants' depth, and their sites in those needn't be alike. r²SCAN+rVV10's segregation energies, against 4 estimated from annealed surfaces (Y in ZrO2 and Al2O3, Ca in MgO and Mg in Al2O3): 143% off on average (our mark is 50%), and 3 are too large in size; 4 of 4 have the right sign. This missed our marks. Their trends across dopants, and the solution energies, are unchecked. A search with twice the effort, from another seed, found a lower form, by over 0.05 eV a cell, in 3 of 35 of the dopants' depths that keep their phase. The largest gain was 1.05 eV a cell, or 70% of their mean solution energy."], "members": [{"member": "HfO2", "r²SCAN+rVV10": 2.314, "r²SCAN": 2.35, "PBEsol": 2.164, "LDA": 2.119, "one-shot HSE06": 2.408}, {"member": "ZrO2", "r²SCAN+rVV10": 2.203, "r²SCAN": 2.222, "PBEsol": 2.088, "LDA": 2.08, "one-shot HSE06": 2.278}, {"member": "Hf0.5Zr0.5O2", "r²SCAN+rVV10": 2.214, "r²SCAN": 2.24, "PBEsol": 2.089, "LDA": 2.06, "one-shot HSE06": 2.301}], "agreement": {"margin": 0.03, "all methods": {"on_each_member's_sign": {"agree": 3, "disagree": 0}, "on_each_pair's_order": {"agree": 2, "disagree": 0, "too_close_to_tell": 1}}, "r²SCAN against r²SCAN+rVV10": {"on_each_member's_sign": {"agree": 3, "disagree": 0}, "on_each_pair's_order": {"agree": 2, "disagree": 0, "too_close_to_tell": 1}, "mean_difference": 0.027, "mean_absolute_difference_as_percent_of_the_mean_size": 1.2, "mean_absolute_difference_in_changes_between_members_as_percent_of_their_mean_size": 15.3}, "PBEsol against r²SCAN+rVV10": {"on_each_member's_sign": {"agree": 3, "disagree": 0}, "on_each_pair's_order": {"agree": 2, "disagree": 0, "too_close_to_tell": 1}, "mean_difference": -0.13, "mean_absolute_difference_as_percent_of_the_mean_size": 5.8, "mean_absolute_difference_in_changes_between_members_as_percent_of_their_mean_size": 31.5}, "LDA against r²SCAN+rVV10": {"on_each_member's_sign": {"agree": 3, "disagree": 0}, "on_each_pair's_order": {"agree": 2, "disagree": 0, "too_close_to_tell": 1}, "mean_difference": -0.157, "mean_absolute_difference_as_percent_of_the_mean_size": 7.0, "mean_absolute_difference_in_changes_between_members_as_percent_of_their_mean_size": 64.9}, "one-shot HSE06 against r²SCAN+rVV10": {"on_each_member's_sign": {"agree": 3, "disagree": 0}, "on_each_pair's_order": {"agree": 2, "disagree": 0, "too_close_to_tell": 1}, "mean_difference": 0.0853, "mean_absolute_difference_as_percent_of_the_mean_size": 3.8, "mean_absolute_difference_in_changes_between_members_as_percent_of_their_mean_size": 17.1}}}, {"quantity": "the solution energy in the top layer, against the dopants' and the host's own compounds, in eV for each atom of the first-named dopant", "methods_and_checks": ["Single points, in VASP unless another code is named, on r²SCAN+rVV10 structures that the learned potential PET-MAD searched, at 0 K with static nuclei. One-shot HSE06 is HSE06's energy and levels on r²SCAN+rVV10's orbitals, without self-consistency. Each member is in the lowest form that was found to keep its phase and its dopants' depth, and their sites in those needn't be alike. r²SCAN+rVV10's segregation energies, against 4 estimated from annealed surfaces (Y in ZrO2 and Al2O3, Ca in MgO and Mg in Al2O3): 143% off on average (our mark is 50%), and 3 are too large in size; 4 of 4 have the right sign. This missed our marks. Their trends across dopants, and the solution energies, are unchecked. A search with twice the effort, from another seed, found a lower form, by over 0.05 eV a cell, in 3 of 35 of the dopants' depths that keep their phase. The largest gain was 1.05 eV a cell, or 70% of their mean solution energy."], "members": [{"member": "HfO2", "r²SCAN+rVV10": 1.02, "r²SCAN": 1.088, "PBEsol": 0.979, "LDA": 0.884, "one-shot HSE06": 1.063}, {"member": "ZrO2", "r²SCAN+rVV10": 0.861, "r²SCAN": 0.917, "PBEsol": 0.782, "LDA": 0.716, "one-shot HSE06": 0.85}, {"member": "Hf0.5Zr0.5O2", "r²SCAN+rVV10": 0.899, "r²SCAN": 0.979, "PBEsol": 0.857, "LDA": 0.764, "one-shot HSE06": 0.962}], "agreement": {"margin": 0.03, "all methods": {"on_each_member's_sign": {"agree": 3, "disagree": 0}, "on_each_pair's_order": {"agree": 3, "disagree": 0}}, "r²SCAN against r²SCAN+rVV10": {"on_each_member's_sign": {"agree": 3, "disagree": 0}, "on_each_pair's_order": {"agree": 3, "disagree": 0}, "mean_difference": 0.068, "mean_absolute_difference_as_percent_of_the_mean_size": 7.3, "mean_absolute_difference_in_changes_between_members_as_percent_of_their_mean_size": 15.1}, "PBEsol against r²SCAN+rVV10": {"on_each_member's_sign": {"agree": 3, "disagree": 0}, "on_each_pair's_order": {"agree": 3, "disagree": 0}, "mean_difference": -0.054, "mean_absolute_difference_as_percent_of_the_mean_size": 5.8, "mean_absolute_difference_in_changes_between_members_as_percent_of_their_mean_size": 23.9}, "LDA against r²SCAN+rVV10": {"on_each_member's_sign": {"agree": 3, "disagree": 0}, "on_each_pair's_order": {"agree": 3, "disagree": 0}, "mean_difference": -0.139, "mean_absolute_difference_as_percent_of_the_mean_size": 15.0, "mean_absolute_difference_in_changes_between_members_as_percent_of_their_mean_size": 6.3}, "one-shot HSE06 against r²SCAN+rVV10": {"on_each_member's_sign": {"agree": 3, "disagree": 0}, "on_each_pair's_order": {"agree": 3, "disagree": 0}, "mean_difference": 0.0317, "mean_absolute_difference_as_percent_of_the_mean_size": 4.2, "mean_absolute_difference_in_changes_between_members_as_percent_of_their_mean_size": 46.5}}}, {"quantity": "the change in the top's vacuum level over the bottom's, with the dopants in the top layer, in eV", "methods_and_checks": ["Single points, in VASP unless another code is named, on r²SCAN+rVV10 structures that the learned potential PET-MAD searched, at 0 K with static nuclei. One-shot HSE06 is HSE06's energy and levels on r²SCAN+rVV10's orbitals, without self-consistency. Each member is in the lowest form that was found to keep its phase and its dopants' depth, and their sites in those needn't be alike. It hasn't been checked against measurements. A search with twice the effort, from another seed, found a lower form, by over 0.05 eV a cell, in 3 of 35 of the dopants' depths that keep their phase. The largest gain was 1.05 eV a cell, or 70% of their mean solution energy. A doped film often has several nearly tied forms, and which is lowest can change the vacuum's step by 1 eV, or as much as its whole size."], "members": [{"member": "HfO2", "r²SCAN+rVV10": 0.44, "r²SCAN": 0.45, "PBEsol": 0.42, "LDA": 0.41}, {"member": "ZrO2", "r²SCAN+rVV10": 0.39, "r²SCAN": 0.4, "PBEsol": 0.37, "LDA": 0.37}, {"member": "Hf0.5Zr0.5O2", "r²SCAN+rVV10": 0.43, "r²SCAN": 0.44, "PBEsol": 0.41, "LDA": 0.4}], "agreement": {"margin": 0.05, "all methods": {"on_each_member's_sign": {"agree": 3, "disagree": 0}, "on_each_pair's_order": {"agree": 0, "disagree": 0, "too_close_to_tell": 3}}, "r²SCAN against r²SCAN+rVV10": {"on_each_member's_sign": {"agree": 3, "disagree": 0}, "on_each_pair's_order": {"agree": 0, "disagree": 0, "too_close_to_tell": 3}, "mean_difference": 0.01, "mean_absolute_difference_as_percent_of_the_mean_size": 2.4, "mean_absolute_difference_in_changes_between_members_as_percent_of_their_mean_size": null}, "PBEsol against r²SCAN+rVV10": {"on_each_member's_sign": {"agree": 3, "disagree": 0}, "on_each_pair's_order": {"agree": 0, "disagree": 0, "too_close_to_tell": 3}, "mean_difference": -0.02, "mean_absolute_difference_as_percent_of_the_mean_size": 4.8, "mean_absolute_difference_in_changes_between_members_as_percent_of_their_mean_size": null}, "LDA against r²SCAN+rVV10": {"on_each_member's_sign": {"agree": 3, "disagree": 0}, "on_each_pair's_order": {"agree": 0, "disagree": 0, "too_close_to_tell": 3}, "mean_difference": -0.0267, "mean_absolute_difference_as_percent_of_the_mean_size": 6.3, "mean_absolute_difference_in_changes_between_members_as_percent_of_their_mean_size": null}}}]}